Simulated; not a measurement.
{"series": "surface segregation, as the crystal changes (dopant: Ga; face: (001)-2×1; cover: Cl)", "what_changes": "the crystal", "about": "These values are gathered from the members' own records, and the series may have further members that aren't given here. A pair of members is compared in the methods that have both. The methods disagree on it if two put it in opposite orders, each by more than any stated margin, and it's otherwise too close to tell if one is within that margin. Signs are counted likewise. A percentage is null where the mean size is within the margin. Agreement between methods doesn't show that they're right.", "quantities": [{"quantity": "the segregation energy from a deep layer to the lowest site in the outermost layer of the atoms that it replaces, with any cover left in place, in eV", "methods_and_checks": ["Plane-wave PAW DFT on slabs in the DFT code, with no zero-point terms. The structures were relaxed with r²SCAN+rVV10, and any other method is a single point on those. This sort of step missed our check against measurements. Against 6 measured segregation enthalpies on Si(001) and Ge(001), r²SCAN+rVV10 was off by 0.29 eV on average (53% of their mean size), and too low in 4. On the same structures the error was 0.30 eV (53%) in HSE06-D3(BJ), 0.26 eV (47%) in rev-vdW-DF2, 0.28 eV (51%) in RPBE. Of 9 differences over 0.3 eV between those cases, r²SCAN+rVV10 had the right sign in 8, and was off by 0.39 eV (72%) on average. The references are all one laboratory's, from growth that may not have reached equilibrium, and no compound was checked. RPBE has no dispersion term, so can put a state that dispersion binds, as it does a large adsorbed molecule, far too high. The methods' agreement is therefore also counted without it. "], "members": [{"member": "Ge, in a cell of four dimers", "r²SCAN+rVV10": -0.21, "HSE06-D3(BJ)": -0.21, "rev-vdW-DF2": -0.21, "RPBE": -0.23}, {"member": "Si", "note": "The program warned of one of its states in HSE06-D3(BJ).", "r²SCAN+rVV10": -0.07, "HSE06-D3(BJ)": -0.12, "rev-vdW-DF2": -0.1, "RPBE": -0.19}], "agreement": {"margin": 0.03, "all methods but RPBE": {"on_each_member's_sign": {"agree": 2, "disagree": 0}, "on_each_pair's_order": {"agree": 1, "disagree": 0}}, "all methods": {"on_each_member's_sign": {"agree": 2, "disagree": 0}, "on_each_pair's_order": {"agree": 1, "disagree": 0}}, "HSE06-D3(BJ) against r²SCAN+rVV10": {"on_each_member's_sign": {"agree": 2, "disagree": 0}, "on_each_pair's_order": {"agree": 1, "disagree": 0}, "mean_difference": -0.025, "mean_absolute_difference_as_percent_of_the_mean_size": 17.9, "mean_absolute_difference_in_changes_between_members_as_percent_of_their_mean_size": 35.7}, "rev-vdW-DF2 against r²SCAN+rVV10": {"on_each_member's_sign": {"agree": 2, "disagree": 0}, "on_each_pair's_order": {"agree": 1, "disagree": 0}, "mean_difference": -0.015, "mean_absolute_difference_as_percent_of_the_mean_size": 10.7, "mean_absolute_difference_in_changes_between_members_as_percent_of_their_mean_size": 21.4}, "RPBE against r²SCAN+rVV10": {"on_each_member's_sign": {"agree": 2, "disagree": 0}, "on_each_pair's_order": {"agree": 1, "disagree": 0}, "mean_difference": -0.07, "mean_absolute_difference_as_percent_of_the_mean_size": 50.0, "mean_absolute_difference_in_changes_between_members_as_percent_of_their_mean_size": 71.4}}}, {"quantity": "the segregation energy from a deep layer to the lowest site in the second outermost layer of the atoms that it replaces, with any cover left in place, in eV", "methods_and_checks": ["Plane-wave PAW DFT on slabs in the DFT code, with no zero-point terms. The structures were relaxed with r²SCAN+rVV10, and any other method is a single point on those. This sort of step missed our check against measurements. Against 6 measured segregation enthalpies on Si(001) and Ge(001), r²SCAN+rVV10 was off by 0.29 eV on average (53% of their mean size), and too low in 4. On the same structures the error was 0.30 eV (53%) in HSE06-D3(BJ), 0.26 eV (47%) in rev-vdW-DF2, 0.28 eV (51%) in RPBE. Of 9 differences over 0.3 eV between those cases, r²SCAN+rVV10 had the right sign in 8, and was off by 0.39 eV (72%) on average. The references are all one laboratory's, from growth that may not have reached equilibrium, and no compound was checked. RPBE has no dispersion term, so can put a state that dispersion binds, as it does a large adsorbed molecule, far too high. The methods' agreement is therefore also counted without it. "], "members": [{"member": "Ge, in a cell of four dimers", "r²SCAN+rVV10": 0.11, "HSE06-D3(BJ)": 0.11, "rev-vdW-DF2": 0.09, "RPBE": 0.08}, {"member": "Si", "note": "The program warned of one of its states in HSE06-D3(BJ).", "r²SCAN+rVV10": 0.04, "HSE06-D3(BJ)": 0.02, "rev-vdW-DF2": 0.0, "RPBE": -0.05}], "agreement": {"margin": 0.03, "all methods but RPBE": {"on_each_member's_sign": {"agree": 1, "disagree": 0, "too_close_to_tell": 1}, "on_each_pair's_order": {"agree": 1, "disagree": 0}}, "all methods": {"on_each_member's_sign": {"agree": 1, "disagree": 1}, "on_each_pair's_order": {"agree": 1, "disagree": 0}}, "HSE06-D3(BJ) against r²SCAN+rVV10": {"on_each_member's_sign": {"agree": 1, "disagree": 0, "too_close_to_tell": 1}, "on_each_pair's_order": {"agree": 1, "disagree": 0}, "mean_difference": -0.01, "mean_absolute_difference_as_percent_of_the_mean_size": 13.3, "mean_absolute_difference_in_changes_between_members_as_percent_of_their_mean_size": 28.6}, "rev-vdW-DF2 against r²SCAN+rVV10": {"on_each_member's_sign": {"agree": 1, "disagree": 0, "too_close_to_tell": 1}, "on_each_pair's_order": {"agree": 1, "disagree": 0}, "mean_difference": -0.03, "mean_absolute_difference_as_percent_of_the_mean_size": 40.0, "mean_absolute_difference_in_changes_between_members_as_percent_of_their_mean_size": 28.6}, "RPBE against r²SCAN+rVV10": {"on_each_member's_sign": {"agree": 1, "disagree": 1}, "on_each_pair's_order": {"agree": 1, "disagree": 0}, "mean_difference": -0.06, "mean_absolute_difference_as_percent_of_the_mean_size": 80.0, "mean_absolute_difference_in_changes_between_members_as_percent_of_their_mean_size": 85.7}}}, {"quantity": "the segregation energy from a deep layer to a bare top site, whose covering atom goes to the gas as half a molecule, in eV", "methods_and_checks": ["Plane-wave PAW DFT on slabs in the DFT code, with no zero-point terms. The structures were relaxed with r²SCAN+rVV10, and any other method is a single point on those. This sort of step missed our check against measurements. Against 6 measured segregation enthalpies on Si(001) and Ge(001), r²SCAN+rVV10 was off by 0.29 eV on average (53% of their mean size), and too low in 4. On the same structures the error was 0.30 eV (53%) in HSE06-D3(BJ), 0.26 eV (47%) in rev-vdW-DF2, 0.28 eV (51%) in RPBE. Of 9 differences over 0.3 eV between those cases, r²SCAN+rVV10 had the right sign in 8, and was off by 0.39 eV (72%) on average. The references are all one laboratory's, from growth that may not have reached equilibrium, and no compound was checked. RPBE has no dispersion term, so can put a state that dispersion binds, as it does a large adsorbed molecule, far too high. The methods' agreement is therefore also counted without it. "], "members": [{"member": "Ge, in a cell of four dimers", "r²SCAN+rVV10": 1.8, "HSE06-D3(BJ)": 1.54, "rev-vdW-DF2": 1.8, "RPBE": 1.55}, {"member": "Si", "note": "The program warned of one of its states in HSE06-D3(BJ).", "r²SCAN+rVV10": 1.55, "HSE06-D3(BJ)": 1.29, "rev-vdW-DF2": 1.42, "RPBE": 1.04}], "agreement": {"margin": 0.03, "all methods but RPBE": {"on_each_member's_sign": {"agree": 2, "disagree": 0}, "on_each_pair's_order": {"agree": 1, "disagree": 0}}, "all methods": {"on_each_member's_sign": {"agree": 2, "disagree": 0}, "on_each_pair's_order": {"agree": 1, "disagree": 0}}, "HSE06-D3(BJ) against r²SCAN+rVV10": {"on_each_member's_sign": {"agree": 2, "disagree": 0}, "on_each_pair's_order": {"agree": 1, "disagree": 0}, "mean_difference": -0.26, "mean_absolute_difference_as_percent_of_the_mean_size": 15.5, "mean_absolute_difference_in_changes_between_members_as_percent_of_their_mean_size": 0.0}, "rev-vdW-DF2 against r²SCAN+rVV10": {"on_each_member's_sign": {"agree": 2, "disagree": 0}, "on_each_pair's_order": {"agree": 1, "disagree": 0}, "mean_difference": -0.065, "mean_absolute_difference_as_percent_of_the_mean_size": 3.9, "mean_absolute_difference_in_changes_between_members_as_percent_of_their_mean_size": 52.0}, "RPBE against r²SCAN+rVV10": {"on_each_member's_sign": {"agree": 2, "disagree": 0}, "on_each_pair's_order": {"agree": 1, "disagree": 0}, "mean_difference": -0.38, "mean_absolute_difference_as_percent_of_the_mean_size": 22.7, "mean_absolute_difference_in_changes_between_members_as_percent_of_their_mean_size": 104.0}}}]}